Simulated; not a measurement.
{"formula": "MoS2", "space_group": "P6_3/mmc", "property": "point defect", "of": {"defect": "Sn on Mo's site"}, "method": {"name": "HSE06 supercell at one k-point, with the atoms relaxed from where r²SCAN+rVV10 left them after a search in PBEsol, and corrected for its size, with r²SCAN+rVV10's changes of energy in a larger supercell of 114 atoms", "program": "VASP 6.6.1, with our DFT code for the band gap and the permittivities, and pydefect 0.10.1 for the correction", "known_error": "This sort of defect wasn't checked systematically, but donors' levels deeper than 0.1 eV were 0.3 eV from measured ones on average, and anion vacancies' 0.5 eV; those tests had no larger supercell and no relaxation in the hybrid. This method failed a later check on impurities of many sorts, though it would have passed without the cases in Ge. It missed 11 of 52 measured levels, and we allowed at most a fifth. With each missed one put at a band edge, it was off by 17% of the gap on average, and a guess of mid-gap by 24%. That leaves out 54 more, which it hadn't settled or hadn't been run for. Of the 33 in hosts other than Ge it missed 2, and was off by 9%, against that guess's 24%."}, "notes": ["Charges from +2 to −2 were calculated, in a supercell of 54 atoms whose images lie 9.5 Å apart. There, at one mean-value k-point, away from Γ, VASP relaxed 19 defect structures with PBEsol, and then, with r²SCAN+rVV10, the best at each charge that the defect held. A relaxation stops, often at its first step in the second functional, once it is predicted to gain under 4 meV more in the first or 8 meV in the second, and that gain is counted. One that runs out of steps may have up to 50 meV left. The size correction (after Kumagai and Oba) uses a static permittivity of 5.8 to 14.8 by axis.", "Each charge's spin was chosen at a k-point that splits degenerate levels, and in PBEsol unless another came close there, so a higher one may be the true one. An electron that might trap itself beside it wasn't sought. Only the nearest neighbours are listed, so longer bonds may be left out."], "caution": "Some of these results are doubtful; see the notes after them.", "structure": {"cell": {"a": 3.173, "c": 12.435}, "sites": [["Mo", "2c", "1/3", "2/3", 0.25], ["S", "4f", "1/3", "2/3", 0.6249]], "relaxed_in": "r²SCAN+rVV10", "starting_structure": "a measured one from the Crystallography Open Database"}, "values": {"host_band_gap_eV": 1.45, "stable_charges": [0, -1, -2], "transition_levels": [{"charges": "0/-1", "above_valence_band_eV": 0.38, "below_conduction_band_eV": 1.08}, {"charges": "-1/-2", "above_valence_band_eV": 1.01, "below_conduction_band_eV": 0.45}], "capture_of_a_carrier": {"charge_before": -2, "captures": "hole", "zero_phonon_line_eV": 1.01, "relaxation_energy_eV": 0.05, "mean_phonon_energy_meV": null, "huang_rhys_factor": null, "classical_barrier_to_nonradiative_capture_eV": null, "emission_peak_if_radiative_eV": 0.96, "emission_width_at_300_K_eV": 0.12}}, "ground_state": {"method": "r²SCAN+rVV10", "program": "our DFT code", "energy_above_hull_meV_per_atom": 0, "magnetic_order": "none"}, "notes_on_the_results": {"notes": ["VASP then relaxed the perfect cell and four of the defect's structures in HSE06, on the same lattice but without dispersion forces. The perfect cell's atoms moved by up to 0.02 Å, which gained 0.19 eV, and the defect's structures were given the same moves beforehand. The valence-band top is the perfect cell's highest level, moved by r²SCAN's step from its k-point to the true top. The gap of 1.45 eV is HSE06's by our DFT code on r²SCAN's structure, less the 0.02 eV by which relaxing narrowed it at the cell's k-point.", "With r²SCAN+rVV10, VASP also relaxed the states that are stable or nearly so in a larger supercell, of 114 atoms whose images lie 13.8 Å apart, and corrected them likewise. That changed their energies by −0.09 eV at +1, −0.03 eV at 0, −0.11 eV at −1 and −0.27 eV at −2. HSE06 wasn't run in that cell, and its energies at those charges are given the same changes. A still larger cell might move a level by up to as much again, either way.", "As the Fermi level rises through the gap, the defect's charge goes from 0 to −1, then −2. (0/−1) lies 0.38 eV above the valence-band top and 1.08 eV below the conduction-band bottom. (−1/−2) lies 1.01 eV above the valence-band top and 0.45 eV below the conduction-band bottom. No positive state was found to be stable in the gap (though the crossing (+1/0) lies only 0.22 eV inside the valence band).", "Counting from the valence-band top, the study from r²SCAN+rVV10's energies, in HSE06's gap of 1.47 eV on r²SCAN's structure, has (0/−1) at 0.40 eV; (−1/−2) at 0.94 eV.", "At a charge of 0, with two unpaired electrons and 75% of the atoms' spin on four Mo, it has 6 S at 2.51 Å, where Mo had 6 S at 2.39 Å. At a charge of −1, with one unpaired electron and 77% of the atoms' spin on three Mo, it has 6 S at 2.49 to 2.53 Å, where Mo had 6 S at 2.39 Å. At a charge of −2, it has 6 S at 2.49 Å, where Mo had 6 S at 2.39 Å.", "The defect's own relaxation in HSE06 gained 0.02 eV at +1, 0.00 eV at 0, 0.01 eV at −1 and 0.00 eV at −2.", "At a charge of −2 the defect can capture a hole from the valence-band top, which frees 1.01 eV. The atoms then move, by 0.8 amu^½ Å in mass-weighted distance, and give 0.05 eV to phonons, so the emission peaks at 0.96 eV. They relax too little within the cell for the phonons' energy to be told from noise, but by a classical estimate the band is 0.12 eV wide at half its height at 300 K. As it came, that energy is 27 meV, for a Huang–Rhys factor of 1.7, which is only for information. The two states' parabolas cross 4.8 eV up, which is the classical barrier to capture without light. Any error in HSE06's gap passes into these energies. With so little relaxation the barrier can't be told from noise either. In our one test, HSE06 put the emission of C in GaN 0.6 eV too low.", "In r²SCAN another spin lay about as low at a charge of 0. The hybrid wasn't run with that spin, so such a charge may be more stable than it seems here.", "The functionals r²SCAN+rVV10 and HSE06 agree that this defect can turn negative (an acceptor level), and that it is stable at a charge of 0, −1 and −2. A level counts here however deep it is, and needn't dope the crystal. Of the levels that can be compared, (−1/−2) differs most: r²SCAN+rVV10 and HSE06 put it 64% and 70% of the way up their gaps, and differ by 6% of the gap. These results aren't independent: the hybrid starts from r²SCAN+rVV10's structures and spins and tries no other charge, and r²SCAN+rVV10 takes HSE06's band edges. The defect wasn't calculated in DD-RSH-CAM.", "Across a series of dopants on Mo's site in this crystal, r²SCAN+rVV10, HSE06 and DD-RSH-CAM agree on the trend of the levels that all three give as values. Among 20 dopants, 224 pairs of those levels have the same charges and lie at least 5% of the gap apart in some functional, and all three put 224 of these pairs in the same order. That leaves out any level that one of them doesn't settle, on which they may agree less. On whether a dopant can turn positive, negative, both or neither anywhere in the gap, they agree for 19 of the 20 whose stable charges all three give.", "The remaining notes are on the crystal's structure and ground state.", "At its size, the gap in r²SCAN+rVV10 is typically 20 to 40% too narrow, by our tests, and can be under half the real one."]}, "run_times": {"this_property": ["Our DFT code, r²SCAN single point, 2 runs (6 atoms): 4 s (98 k-points) and 9 s (432 k-points) on 4 vCPUs (Intel Xeon).", "Our DFT code, r²SCAN single point with band energies, 4 runs (6 atoms): from 7 s (98 k-points, bands at 8 k-points) to 11 s (98 k-points, bands at 79 k-points) on 4 vCPUs (Intel Xeon), summing to 34 s.", "Our DFT code, HSE06 single point with band energies (6 atoms, 243 k-points, bands at 4 k-points): 47 s on 16 vCPUs (Intel Xeon).", "Our DFT code, r²SCAN DFPT Γ-point phonons, permittivity and Born charges with their ground state (6 atoms, 243 k-points, further k-points of its own for the field's response): 12 s on 16 vCPUs (Intel Xeon).", "pydefect, finite-size charge corrections, 26 runs: 2 to 3 s each on 4 vCPUs (AMD EPYC), summing to 60 s.", "Its runs, timed or not, include those on the perfect crystal, and the semilocal search for the defect's structures."]}}